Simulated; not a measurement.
{"material": "amorphous Si₇₉Ca₂₁ oxide", "nominal_atomic_percent": {"Ca": 7.53, "O": 64.16, "Si": 28.32}, "how_its_cells_were_made": "The learned potential PET-MAD-S 1.6 cooled 6 melts of about 99 atoms (starting temperature 3800 to 4400 K) at 83 to 96 K/ps, with its pressure corrected to DFT's, to 45% of their starting temperature, and then to 300 K in a few ps. VASP, in r²SCAN+rVV10 without spin, then relaxed each glass's atoms and volume at 0 K. Springs kept the hot anions from pairing. So fast a quench leaves more disorder than a real glass has, and the composition may really crystallise or unmix.", "cell": "Number 4 of 6. One cell's values scatter about the glass's.", "atoms_in_the_cell": {"Ca": 8, "O": 64, "Si": 28}, "structure": {"method": "A learned potential's quench, last relaxed in r²SCAN+rVV10 by our DFT code.", "cubic_cell_side_angstrom": 11.198, "positions_angstrom": {"Ca": [[8.98, 9.71, 7.53], [3.72, 7.18, 3.64], [10.95, 7.11, 10.43], [7.17, 7.73, 5.48], [8.13, 5.33, 8.17], [4.13, 9.96, 5.45], [8.65, 8.34, 1.5], [0.92, 10.92, 5.38]], "O": [[2.65, 10.67, 3.81], [3.35, 10.52, 1.07], [0.21, 7.74, 4.0], [1.79, 6.23, 2.34], [1.74, 3.15, 1.8], [7.63, 5.36, 5.99], [3.12, 0.66, 9.25], [10.06, 2.7, 5.53], [6.35, 3.08, 11.13], [5.61, 1.04, 7.35], [10.99, 6.26, 6.09], [5.96, 8.74, 1.4], [9.95, 0.1, 6.12], [2.05, 9.46, 8.63], [10.13, 5.88, 8.65], [8.82, 3.53, 11.1], [3.48, 4.61, 0.78], [7.05, 10.52, 8.87], [2.94, 5.07, 6.41], [9.73, 11.12, 2.44], [1.82, 6.46, 10.86], [0.29, 1.38, 3.82], [6.04, 5.25, 9.56], [10.65, 2.15, 1.48], [6.58, 9.91, 6.38], [0.99, 11.09, 1.76], [0.6, 8.82, 6.36], [6.33, 4.78, 3.68], [4.54, 10.0, 8.02], [8.3, 1.2, 4.23], [10.67, 8.87, 8.76], [7.73, 1.58, 1.72], [1.49, 3.11, 5.39], [2.62, 11.12, 6.7], [8.01, 1.76, 6.74], [7.51, 10.19, 2.95], [4.46, 3.04, 9.37], [5.15, 5.95, 5.57], [3.98, 1.91, 1.02], [0.74, 4.38, 7.6], [4.32, 6.6, 8.09], [5.32, 0.01, 2.42], [8.41, 4.78, 2.12], [3.93, 7.07, 1.3], [8.02, 9.85, 0.03], [2.2, 2.78, 10.45], [11.09, 3.95, 3.41], [6.91, 7.26, 8.08], [5.91, 3.32, 5.95], [5.29, 8.88, 3.87], [2.01, 8.68, 2.38], [2.61, 2.68, 7.69], [1.23, 7.0, 8.13], [7.68, 7.1, 3.3], [5.64, 0.1, 11.01], [7.97, 1.16, 10.37], [8.89, 6.32, 11.19], [10.81, 4.75, 0.93], [3.36, 7.71, 5.79], [6.3, 6.12, 1.33], [6.85, 3.19, 8.44], [10.85, 7.83, 1.43], [9.32, 8.31, 5.73], [5.41, 7.58, 10.35]], "Si": [[0.85, 8.59, 8.0], [8.24, 0.47, 2.8], [2.68, 6.06, 0.88], [5.99, 10.65, 7.66], [11.04, 0.83, 2.32], [0.14, 5.87, 7.64], [0.79, 7.59, 2.48], [1.98, 3.83, 6.77], [5.89, 3.65, 9.7], [3.03, 10.66, 8.16], [5.96, 9.72, 2.7], [3.07, 2.28, 9.17], [9.11, 1.36, 5.64], [5.68, 6.77, 8.97], [7.21, 5.72, 2.66], [5.43, 7.35, 0.74], [10.79, 7.76, 5.49], [6.33, 4.78, 5.31], [0.13, 2.86, 4.57], [0.19, 3.57, 1.86], [4.58, 0.38, 1.01], [6.56, 2.33, 7.08], [3.88, 6.4, 6.55], [2.91, 3.09, 0.69], [7.18, 10.92, 10.48], [9.18, 4.93, 0.69], [7.78, 2.34, 0.25], [2.3, 10.29, 2.3]]}}, "density": {"method": "The volume that VASP's r²SCAN+rVV10 gave after the learned potential's quench.", "known_error": "It was 4% from the measured density (root mean square) in 45 oxide glasses and dense films.", "g_per_cm3": 2.52}, "thermal_conductivity": {"method": "Calculated by the harmonic theory of Allen and Feldman, in r²SCAN+rVV10 without spin, by our plane-wave PAW DFT code. That relaxed the cell's atoms again at its volume, to 0.003 eV/Å, and found its force constants by perturbation theory, at 500 eV and Γ. They were interpolated to 4×4×4 wavevectors, with the long-ranged forces of the Born charges. A mode's diffusivity sums its couplings to the others by the heat flux, and we gave that sum's delta function a Gaussian's standard deviation of 1.4 meV, which is four spacings of the lower half of the modes. The modes have Bose–Einstein statistics, and the structure is frozen at every temperature. Anharmonicity, the long free paths of sound waves, any electrons' heat and a film's interfaces are left out.", "known_error": "It usually reads low, and it failed its check on films. For about 55 bulk oxide glasses at room temperature, it gave a median 0.8 of the measured value, and 0.65 to 1.1 for eight in ten. About a quarter of those were measured as diffusivities, which we multiplied by our own heat capacities. For 19 oxide and nitride films the median was 0.8 too, but that range was 0.5 to 1.6, and it predicted the changes between one laboratory's films no better than assuming none. In–Zn and In–Ga–Zn oxides read 0.45 to 0.75, and no oxide of Hf or Zr could be checked. Other temperatures are nearly unchecked, and the cold values can be much lower still, as Si₃N₄'s was at 100 K.", "at_300_k_w_per_m_k": 0.875, "along_x_y_and_z_at_300_k_w_per_m_k": [0.909, 0.809, 0.907], "by_temperature_w_per_m_k": {"100 K": 0.448, "150 K": 0.617, "200 K": 0.731, "250 K": 0.813, "300 K": 0.875, "400 K": 0.96, "500 K": 1.01, "600 K": 1.05}}, "dielectric_response": {"method": "Perturbation theory in r²SCAN+rVV10 by our DFT code, on a shifted 2×2×2 mesh, with the ions' part from the harmonic modes at Γ. One soft mode can dominate that part in a cell.", "known_error": "These weren't themselves checked against measurements. In 356 oxide cells both constants were a median 2% above those of a method in VASP, whose static constant erred by about 25% against measured oxides. That one was 1.6 to 1.8 times too high for five of nine films with much La or Zr, and only 0.4 to 0.6 of the four highest measured constants, those of Nb₂O₅, SrTa₂O₆, LaLuO₃ and a bismuth borate.", "electronic_dielectric_constant": 2.39, "static_dielectric_constant": 5.68, "mean_born_charges_e": {"Ca": 2.31, "O": -1.68, "Si": 3.18}}, "run_times": ["r²SCAN+rVV10 relaxation, perturbation theory with a field and Allen–Feldman sums in our DFT code (100 atoms): 430 s on 16 vCPUs (AMD EPYC)."]}